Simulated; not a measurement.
{"formula": "NiCoGeO4", "space_group": "P4_122", "property": "effective masses", "method": {"name": "r²SCAN+U without spin–orbit coupling or phonons, as the bare bands' conductivity masses, averaged over each edge's carriers at 300 K", "program": "The DFT code and BoltzTraP2 26.3.1", "known_error": "We have no test on magnets, whose masses depend strongly on the functional and the U."}, "notes": ["A carrier's mass is the harmonic mean over directions.", "The distance to the next band is the least at one k-point, among the states within 0.1 eV of the edge.", "The moments are held in their order, which a real crystal may have lost at 300 K. Another order, even of nearly the same energy, can halve or double a heavy mass.", "These masses can depend strongly on the U, and with the same U two codes differed by a quarter in one of our tests. Real carriers in such a crystal may hop as small polarons, which are left out.", "The remaining notes are on the crystal's structure and ground state.", "In our tests on oxides, the gap in r²SCAN with a U missed measured ones by 0.5 eV on average, and was about as often too wide as too narrow.", "r²SCAN+U can choose the wrong magnetic order, or give one to a crystal that really has none."], "values": {"electron_mass_mₑ": 0.38, "electron_masses_by_direction_mₑ": {"in the ab plane": 0.38, "along c": 0.37}, "electron_density_of_states_mass_mₑ": 0.37, "effective_density_of_conduction_states_at_300_K_per_cm3": 5.6e+18, "distance_to_the_next_conduction_band_of_its_spin_eV": 0.75, "hole_mass_mₑ": 2.9, "hole_masses_by_direction_mₑ": {"in the ab plane": 4.6, "along c": 1.6}, "hole_density_of_states_mass_mₑ": 2.8, "effective_density_of_valence_states_at_300_K_per_cm3": 1.2e+20, "distance_to_the_next_valence_band_of_its_spin_eV": 0.13}, "structure": {"cell": {"a": 5.908, "c": 8.252}, "sites": [["Ni", "4a", 0, 0.2517, 0], ["Co", "4c", 0.2478, 0.2478, 0.375], ["Ge", "4b", 0.5, 0.2471, 0], ["O", "8d", 0.0345, 0.2677, 0.7502], ["O", "8d", 0.2686, 0.4805, 0.9813]], "relaxed_in": "r²SCAN+U (U = 2.4 eV on Ni and 2.3 eV on Co)", "starting_structure": "a guess, made by putting other elements into another crystal's structure, and relaxing or resizing it with learned potentials"}, "ground_state": {"method": "r²SCAN+U", "program": "dft", "energy_above_hull_meV_per_atom": 0, "magnetic_order": "antiferromagnetic"}, "notes_on_the_results": {"notes": ["The magnetic cell is twice as large as the crystal's primitive cell. That folds the bands, so the next band can be the same one, brought from another wavevector."]}, "run_times": {"this_property": ["r²SCAN+U single point with band energies, 7 runs (56 atoms, 96 k-points, spin-polarised): from 1.8 min (bands at 18 k-points) to 14 min (bands at 160 k-points) on 16 vCPUs (Intel Xeon), summing to 59 min.", "BoltzTraP2, band interpolation and Boltzmann transport (56 atoms, 16 bands, 162 irreducible k-points): 5 s on 4 vCPUs (AMD EPYC).", "Together these used 16 vCPU-hours."]}}